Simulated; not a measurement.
{"formula": "CaH4P2O8", "space_group": "P-1", "property": "elastic stiffness", "method": {"name": "r²SCAN, from the stresses under strains of about 1% with the atoms relaxed, at 0 K", "program": "dft", "known_error": "In our tests of r²SCAN on semiconductors and insulators without moments, the bulk modulus was typically 6% from the measured one (167 crystals), and the shear modulus 4%, mostly too high (57)."}, "notes": ["The constants are the independent ones, in Voigt's notation, with x along a and y in the plane of a and b.", "The first three moduli are a polycrystal's, as Hill's means of Reuss's and Voigt's bounds, and they give the sound speeds and the Debye temperature. The hydrostatic bulk modulus is a single crystal's, in the limit of zero pressure. The minimum conductivity is Cahill's estimate of what vibrations alone would carry in the same solid fully disordered, at high temperature, and isn't the crystal's.", "An elastically stable crystal can still have unstable vibrations.", "The remaining notes are on the crystal's structure and ground state.", "The gap in r²SCAN is typically 20 to 30% too narrow, by our tests."], "caution": "Some of these results are doubtful; see the notes after them.", "structure": {"cell": {"a": 5.539, "b": 8.034, "c": 8.008, "alpha": 102.4, "beta": 105.17, "gamma": 100.3}, "sites": [["Ca", "2i", 0.1976, 0.8483, 0.4728], ["H", "1a", 0, 0, 0], ["H", "1e", 0.5, 0.5, 0], ["H", "2i", 0.0979, 0.6847, 0.7991], ["H", "2i", 0.1406, 0.5342, 0.1856], ["H", "2i", 0.4564, 0.1625, 0.0477], ["P", "2i", 0.2261, 0.2057, 0.2842], ["P", "2i", 0.4298, 0.7418, 0.1597], ["O", "2i", 0.0718, 0.0809, 0.36], ["O", "2i", 0.0822, 0.3651, 0.2798], ["O", "2i", 0.1921, 0.1157, 0.0848], ["O", "2i", 0.151, 0.6515, 0.1627], ["O", "2i", 0.4128, 0.3945, 0.8518], ["O", "2i", 0.3758, 0.7966, 0.9789], ["O", "2i", 0.5051, 0.2833, 0.3886], ["O", "2i", 0.4712, 0.1013, 0.6792]], "relaxed_in": "r²SCAN", "starting_structure": "a calculated one from the Materials Project"}, "values": {"bulk_modulus_GPa": 25.2, "shear_modulus_GPa": 16.1, "young_modulus_GPa": 39.8, "poisson_ratio": 0.24, "elastically_stable": true, "elastic_constants_GPa": {"C11": 65.7, "C12": 12.9, "C13": 32.6, "C22": 40.7, "C23": 14.6, "C33": 55.3, "C44": 22.5, "C55": 25.3, "C66": 11.8, "C14": -2.4, "C15": -16.2, "C16": 1.3, "C24": -2.3, "C25": -9.6, "C26": 3.9, "C34": -3.3, "C35": -18.6, "C36": -0.9, "C45": -7.3, "C46": -6.1, "C56": 1.0}, "density_g_per_cm3": 2.39, "hydrostatic_bulk_modulus_GPa": 19.1, "bulk_modulus_bounds_GPa": [19.1, 31.3], "shear_modulus_bounds_GPa": [13.5, 18.7], "universal_anisotropy_index": 2.6, "bulk_over_shear_modulus": 1.57, "young_moduli_along_x_y_z_GPa": [44.4, 33.9, 30.8], "linear_compressibilities_along_x_y_z_per_TPa": [10.7, 23.9, 17.8], "longitudinal_sound_speed_km_per_s": 4.42, "transverse_sound_speed_km_per_s": 2.59, "mean_sound_speed_km_per_s": 2.88, "debye_temperature_K": 387, "minimum_lattice_thermal_conductivity_W_per_m_K": 1.1}, "measured": ["Measured: density 2.58 g/cm³ (triclinic)."], "ground_state": {"method": "r²SCAN", "program": "dft", "energy_above_hull_meV_per_atom": 63, "magnetic_order": "none"}, "notes_on_the_results": {"notes": ["The crystal is so anisotropic that its polycrystal's moduli are only a rough guide.", "The remaining notes are on the crystal's structure and ground state.", "The crystal's relaxation moved far from the starting structure.", "The crystal lies 63 meV per atom above another structure of this formula, one from the Materials Project in space group P-1 too but with its atoms arranged differently."]}, "run_times": {"this_property": ["r²SCAN relaxation in a fixed cell for the elastic constants, 13 runs (30 atoms, 60 k-points): from 13 s (2 steps) to 33 s (8 steps) on 16 vCPUs (AMD EPYC), summing to 5.3 min."]}}